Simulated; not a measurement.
{"defect": "a vacancy of O", "place": "1.1 Å into the β-Ga₂O₃ from interface 1, β-Ga₂O₃(-201) under amorphous Al₂O₃", "stack": "amorphous Al₂O₃ on β-Ga₂O₃(-201)", "series": ["the O vacancy in a stack of amorphous Al₂O₃ on β-Ga₂O₃(-201), by its depth at interface 1, β-Ga₂O₃(-201) under amorphous Al₂O₃"], "model": "The clean cell has 270 atoms and is 10.6 × 10.6 Å in the plane. It repeats 14 Å of β-Ga₂O₃ and 11 Å of amorphous Al₂O₃, with no vacuum. The periodic stack has 14 Å of β-Ga₂O₃(-201), at its own lattice, and 11 Å of amorphous Al₂O₃, with two abrupt interfaces and no hydrogen. The glass was melted and quenched between the crystal's faces, with springs to keep the crystal whole, on the learned potential NEP89, and then annealed on the learned potential PET-MAD, while a restraint kept the layers from polarising along the normal. This one was chosen from 8 that r²SCAN relaxed, by their energies, gaps, built-in fields and odd coordinations. r²SCAN aged it by keeping whichever of 350 local disturbances lowered it, and relaxed its atoms and its period. It keeps a mean in-plane tension of 4 GPa, the interfaces' own included. It is one model of many possible local structures. The Al₂O₃ has partly ordered, following the crystal, with its O in five planes, so it is no true glass, though its band edges are taken as the glass's.", "method": "Plane-wave PAW DFT in our DFT code, with waves that fade out about a cutoff of 510 eV and end at 561, the one k-point (¼, ¼, ¼) and 0.01 eV of Gaussian smearing. The meta-GGA r²SCAN and the screened hybrid HSE06 each relaxed all the atoms, at a fixed lattice. The learned potential PET-MAD, which knows no charge, relaxed 52 starts near this site and proposed 20 forms. Rough neutral single points, and then the relaxed states' orbitals, suggested which charges could be stable with the Fermi level between about 0.0 and 5.8 eV on HSE06's scale below. No charge past ±4 was tried, nor past ±2 in a cell that differs from the clean one only by an O atom or an added H. r²SCAN relaxed the likeliest forms, and some that were built by rule, with the charge +2, +1, 0 or −1. In each charge that it held, it also relaxed any new form among the lowest two that another learned potential found from those forms and 32 or more distortions. That search had two rounds, whose starts and forms are counted together, repeats included. The second had more and other distortions, and handed up to twice as many forms to r²SCAN. HSE06 relaxed the lowest of them and further starts, with the charge +2, +1, 0 or −1. Each charge's lowest state was then solved again, in every functional, with a free spin and a search for lower electronic states. A charge counts only if it stays at the defect. Its periodic images are removed by this study's own solution of Komsa and Pasquarello's model, with a Gaussian charge and a fitted dipole between layers of calculated permittivity, lined up at the far atoms. As a check, HSE06 relaxed each state again in a cell of twice the area, without that search. A layer's band edges are calculated apart, in the same functional on a k-mesh, and lined up by the potential at its inner atoms. They are the bulk material's, and lack a thin layer's confinement, though a monolayer's are those of the lone sheet. A crystal's have r²SCAN's shift from spin–orbit coupling, which nothing else has, and a glass's lie in the tails of its bands. No energy has vibrations or temperature.", "known_errors": "Against 10 measured levels of dangling bonds at Si and SiC under SiO₂, HSE06 was 0.58 eV off on average (28% of the gap). That failed our check, as it did no better between like cases than predicting no change. On Si its +1/0 levels were on average 0.31 eV too low (28%), and its 0/−1 levels 0.13 eV too high (12%). On SiC those of a C adatom over a second-layer C, which may not be the measured centre, were 2.01 eV too high (62%). Against 46 measured levels of main-group defects in bulk crystals, placed in the middle of such stacks' channels, HSE06 gave a value for 43, and was 0.13 eV off on average (7% of the gap). That missed our marks, but beat predicting no change between like cases. Against 24 measured levels of transition metals placed likewise, HSE06 was 0.18 eV off on average (13% of the gap). That passed our check. Against 9 measured levels in insulators, which are less surely assigned, HSE06 gave a value for 7, and was 0.54 eV off on average (8% of the insulator's calculated gap), mostly too low. That missed our marks, but beat predicting no change between like cases. Against 36 measured valence offsets at insulators, HSE06 was 0.73 eV off on average (36% of their size), mostly too low. That missed our marks, but beat predicting no change between like cases. HSE06's isotropic hyperfine couplings were a median of 22% from 9 measured ones. That missed our marks, but beat predicting no change between like cases. This stack's HSE06 barrier for holes from β-Ga₂O₃ into amorphous Al₂O₃, as a mean over its interfaces, is 0.77 eV (14% of the latter layer's calculated gap) under the median of 3 laboratories' measurements, which span 0.8 eV. A 4×4 k-mesh moved r²SCAN's formation energies of seven defects by up to 0.03 eV (about 1%) in a stack on Si that is 12 Å wide, and a Si vacancy's by 0.18 eV (about 5%) in one of 11 Å. The search for forms had one round unless the method says two, and it can miss a lower one, above all in a glass. After one round, a harder search put some charge over 0.1 eV lower in r²SCAN in 18 of 70 random defects, by 0.55 eV on average (19% of those formation energies) and up to 1.3. After two, a third round did so in 8 of 50 others, by 0.47 eV on average (23% of those formation energies) and up to 1.0. A state with fewer than two unpaired electrons had our DFT code's light search for lower electronic states, and its standard one lowered none of 180 such states. In 139 defects, VASP's r²SCAN levels on the same structures differed by 0.02 eV on average (0.8% of the first layer's HSE06 gap).", "notes": ["In a cell of twice the area, charge +2 relaxed to other bonds, which is part of its change there.", "In HSE06 the valence band of amorphous Al₂O₃ reaches into the gap of β-Ga₂O₃, to 0.68 eV, so a level or a Fermi level under that lies in that band."], "conventions": "Edges, levels and orbitals count from each functional's own valence edge of β-Ga₂O₃, where that layer comes nearest to the defect. A formation energy has the Fermi level there, and exchanges atoms with O₂ molecules. Atoms keep their numbers in the clean stack. The near atoms' places count from the defect's centre, with z across the layers. Each is at its periodic image nearest that, so a bond may cross the cell's edge. An IAO charge is an atom's charge in our DFT code's intrinsic atomic orbitals. A distortion includes any shift of whole layers against each other, which so small a cell can exaggerate.", "the_site_in_the_clean_stack_in_HSE06": {"atoms": [{"atom": "O145", "bonds_angstrom": ["Ga 1.829", "Ga 1.834", "Ga 1.913"], "bond_angles_degrees": [112.5, 122.4, 124.6], "iao_charge": -0.76}], "distances_between_its_neighbours_angstrom": [3.05, 3.28, 3.32]}, "band_edges_eV": {"HSE06": {"β-Ga₂O₃": {"valence": 0.0, "conduction": 4.19}, "amorphous Al₂O₃": {"valence": 0.68, "conduction": 6.12}}, "HISS": {"β-Ga₂O₃": {"valence": 0.0, "conduction": 5.35}, "amorphous Al₂O₃": {"valence": 0.75, "conduction": 7.25}}, "TASK": {"β-Ga₂O₃": {"valence": 0.0, "conduction": 4.22}, "amorphous Al₂O₃": {"valence": 0.74, "conduction": 6.85}}, "r²SCAN": {"β-Ga₂O₃": {"valence": 0.0, "conduction": 3.02}, "amorphous Al₂O₃": {"valence": 0.68, "conduction": 5.05}}, "G₀W₀ from HSE06, in the bulk crystal, on HSE06's scale, with no like correction to the defect's levels": {"known_error": "G₀W₀'s edges aren't shown to be better than the hybrids'. It has no vertex terms or vibrations, its gap of Si is 1.41 eV, or 26% over the 1.12 measured at room temperature, and a start from r²SCAN made seven crystals' gaps 6 to 15% narrower.", "β-Ga₂O₃": {"valence": -1.09, "conduction": 4.38}}}, "lowest held charges as the Fermi level rises through the gap of β-Ga₂O₃": {"HSE06": ["+2", "0"], "HISS": ["+2", "0"], "TASK": ["+2", "0"], "r²SCAN": ["+2", "0"]}, "charge_transition_levels": [{"charges": "+2/+1", "eV": {"HSE06": 2.77, "HISS": 3.54, "TASK": 1.89, "r²SCAN": 1.73}, "against β-Ga₂O₃": {"in the gap": ["HSE06", "HISS", "TASK", "r²SCAN"]}, "in_HSE06": {"both_charges_can_be_the_lowest": false, "mass_weighted_distortion_angstrom_root_u": 12.1, "note": "The two charges differ in their bonds, so the distortion and any relaxation energy include that rebonding, which may have a barrier.", "from the edges of β-Ga₂O₃, eV": {"over_valence": 2.77, "under_conduction": 1.42}, "from the edges of amorphous Al₂O₃, eV": {"over_valence": 2.09, "under_conduction": 3.35}, "at the fixed atoms of charge +1": {"vertical_level_eV": 0.62, "relaxation_energy_eV": 2.15}, "eV in a cell of twice the area": 2.66}}, {"charges": "+2/0", "eV": {"HSE06": 2.38, "HISS": 3.12, "TASK": 1.57, "r²SCAN": 1.44}, "against β-Ga₂O₃": {"in the gap": ["HSE06", "HISS", "TASK", "r²SCAN"]}, "in_HSE06": {"both_charges_can_be_the_lowest": true, "mass_weighted_distortion_angstrom_root_u": 15.1, "note": "The two charges differ in their bonds, so the distortion and any relaxation energy include that rebonding, which may have a barrier.", "from the edges of β-Ga₂O₃, eV": {"over_valence": 2.38, "under_conduction": 1.82}, "from the edges of amorphous Al₂O₃, eV": {"over_valence": 1.69, "under_conduction": 3.74}, "eV in a cell of twice the area": 2.32}}, {"charges": "+1/0", "eV": {"HSE06": 1.99, "HISS": 2.71, "TASK": 1.25, "r²SCAN": 1.14}, "against β-Ga₂O₃": {"in the gap": ["HSE06", "HISS", "TASK", "r²SCAN"]}, "in_HSE06": {"both_charges_can_be_the_lowest": false, "mass_weighted_distortion_angstrom_root_u": 3.5, "note": "The two charges differ in their bonds, so the distortion and any relaxation energy include that rebonding, which may have a barrier.", "from the edges of β-Ga₂O₃, eV": {"over_valence": 1.99, "under_conduction": 2.21}, "from the edges of amorphous Al₂O₃, eV": {"over_valence": 1.3, "under_conduction": 4.14}, "at the fixed atoms of charge +1": {"vertical_level_eV": 3.48, "relaxation_energy_eV": 1.49}, "at the fixed atoms of charge 0": {"vertical_level_eV": 0.75, "relaxation_energy_eV": 1.24}, "eV in a cell of twice the area": 1.98}}], "U = E(q+1) + E(q−1) − 2E(q), in eV, by q": {"+1": {"HSE06": -0.78, "HISS": -0.83, "TASK": -0.63, "r²SCAN": -0.59}}, "charge_states": [{"charge": "+2", "formation_energy_eV": {"HSE06": -0.57, "HISS": -1.57, "r²SCAN": 1.5}, "in_HSE06": {"net_spin_moment_mu_B": 0, "atoms": [{"atom": "Ga56", "bonds_angstrom": {"O137": 1.758, "O233": 1.794, "O144": 1.842, "O251": 2.114}, "bond_angles_degrees": [91.2, 91.7, 104.8, 109.4, 122.6, 136.9], "iao_charge": 1.15, "iao_charge_in_the_clean_stack": 1.14}, {"atom": "Ga57", "bonds_angstrom": {"O136": 1.759, "O266": 1.797, "O150": 1.884, "O221": 2.126}, "bond_angles_degrees": [91.0, 94.3, 101.3, 104.7, 125.1, 143.8], "iao_charge": 1.16, "iao_charge_in_the_clean_stack": 1.15}, {"atom": "Ga47", "bonds_angstrom": {"O103": 1.884, "O112": 1.885, "O105": 1.89, "O129": 2.035, "O121": 2.056}, "iao_charge": 1.16, "iao_charge_in_the_clean_stack": 1.12}, {"atom": "Al179", "bonds_angstrom": {"O269": 1.847, "O264": 1.867, "O233": 1.887, "O210": 1.904, "O261": 1.92}, "iao_charge": 1.28, "iao_charge_in_the_clean_stack": 1.28}, {"atom": "O251", "bonds_angstrom": {"Al180": 1.807, "Al154": 1.851, "Ga56": 2.114}, "bond_angles_degrees": [114.6, 116.0, 122.4], "iao_charge": -0.84, "iao_charge_in_the_clean_stack": -0.9}, {"atom": "Al193", "bonds_angstrom": {"O246": 1.831, "O232": 1.882, "O264": 1.94, "O261": 1.942, "O266": 2.017}, "iao_charge": 1.29, "iao_charge_in_the_clean_stack": 1.28}, {"atom": "O221", "bonds_angstrom": {"Al161": 1.838, "Al165": 1.838, "Ga57": 2.126}, "bond_angles_degrees": [113.1, 113.7, 122.3], "iao_charge": -0.84, "iao_charge_in_the_clean_stack": -0.89}], "distances_across_the_defect_angstrom": {"Ga56–Ga57": 4.12, "Ga56–Ga47": 4.33, "Ga57–Ga47": 4.44}, "new_bonds_angstrom": {"Ga56–O251": 2.11, "Ga57–O221": 2.13}, "broken_bonds_angstrom": {"Al179–O251": 2.36, "Al193–O221": 2.39}, "largest_move_of_a_host_atom_angstrom": {"within 5 Å": 0.97, "beyond": 0.15}, "included_correction_for_periodic_images_eV": 0.25, "near_atoms_angstrom": {"Ga47": [-1.09, 1.17, -1.29], "O105": [-1.49, -0.51, -2.06], "O103": [0.59, 1.53, -2.05], "O255": [-1.2, 1.26, 2.09], "Ga56": [2.54, 0.39, 0.93], "Ga57": [-0.36, -2.53, 1.05], "O129": [-2.7, 0.71, -0.13], "O121": [-0.56, 2.77, -0.11], "O233": [1.51, 0.46, 2.4], "O150": [-1.98, -2.19, 0.16], "O99": [1.26, -1.26, -2.37], "O266": [-0.57, -1.54, 2.54], "O136": [0.77, -2.95, -0.22], "O144": [2.31, 2.02, 0.11], "O137": [2.98, -0.81, -0.28], "Al152": [-0.27, 0.27, 3.31], "Al171": [-2.85, 0.75, 1.67], "O112": [-2.22, 2.34, -2.24], "O264": [2.07, -2.25, 2.65], "Al179": [2.49, -0.67, 3.54], "O261": [0.83, -0.78, 4.5], "Al193": [0.57, -2.59, 3.83], "O251": [4.25, -0.06, 2.09], "O221": [0.05, -4.26, 2.21], "O210": [3.14, 0.97, 4.28], "Al180": [-5.09, -1.26, 1.56], "O232": [-1.13, -2.9, 4.58], "Al161": [1.61, 5.06, 1.69], "Al154": [4.9, 1.31, 3.15], "Al165": [-1.43, -5.0, 3.0], "O269": [3.76, -1.48, 4.61], "O246": [1.42, -3.82, 4.9]}}, "change of HSE06's formation energy in a cell of twice the area, eV": 0.12}, {"charge": "+1", "formation_energy_eV": {"HSE06": 2.2, "HISS": 1.97, "r²SCAN": 3.23}, "in_HSE06": {"net_spin_moment_mu_B": 1, "atoms": [{"atom": "Ga56", "bonds_angstrom": {"O137": 1.801, "O233": 1.822, "O144": 1.831}, "bond_angles_degrees": [103.6, 107.8, 120.6], "iao_charge": 0.96, "iao_charge_in_the_clean_stack": 1.14}, {"atom": "Ga57", "bonds_angstrom": {"O136": 1.797, "O266": 1.824, "O150": 1.84}, "bond_angles_degrees": [104.7, 106.6, 124.1], "iao_charge": 0.98, "iao_charge_in_the_clean_stack": 1.15}, {"atom": "Ga47", "bonds_angstrom": {"O112": 1.888, "O103": 1.894, "O105": 1.905, "O129": 2.018, "O121": 2.062}, "iao_charge": 1.09, "iao_charge_in_the_clean_stack": 1.12}], "distances_across_the_defect_angstrom": {"Ga56–Ga57": 2.95, "Ga56–Ga47": 3.45, "Ga57–Ga47": 3.53}, "largest_move_of_a_host_atom_angstrom": {"within 5 Å": 0.18, "beyond": 0.09}, "hirshfeld_spins": {"Ga56": 0.27, "Ga57": 0.26, "O233": 0.06, "Ga47": 0.05}, "hyperfine_couplings_MHz": [{"atom": "Ga56", "isotope": "Ga-69", "isotropic": 805.0, "principal_values": [743.9, 745.0, 926.2]}, {"atom": "Ga57", "isotope": "Ga-69", "isotropic": 738.7, "principal_values": [679.5, 681.3, 855.4]}, {"atom": "O233", "isotope": "O-17", "isotropic": -26.4, "principal_values": [-48.1, -15.6, -15.4]}, {"atom": "O136", "isotope": "O-17", "isotropic": -23.0, "principal_values": [-42.6, -13.4, -13.0]}], "localised_orbitals": [{"eV": 1.08, "spin": "up", "filling": 1.0, "share_on_the_near_atoms": 0.9, "largest_shares": {"Ga56": 0.24, "Ga57": 0.23, "O233": 0.07, "O136": 0.06}}, {"eV": 3.01, "spin": "down", "filling": 0.0, "share_on_the_near_atoms": 0.9, "largest_shares": {"Ga56": 0.25, "Ga57": 0.24, "Ga47": 0.06, "O233": 0.06}}, {"eV": 5.77, "spin": "up", "filling": 0.0, "share_on_the_near_atoms": 0.57, "largest_shares": {"Ga57": 0.12, "Ga56": 0.12, "Ga47": 0.09, "O103": 0.04}}], "included_correction_for_periodic_images_eV": 0.08, "near_atoms_angstrom": {"Ga56": [1.7, 0.38, 0.53], "Ga57": [-0.4, -1.69, 0.63], "Ga47": [-1.13, 1.19, -1.27], "O103": [0.54, 1.56, -2.06], "O105": [-1.55, -0.47, -2.09], "O255": [-1.17, 1.25, 2.09], "O129": [-2.74, 0.74, -0.12], "O233": [1.54, 0.49, 2.34], "O121": [-0.6, 2.81, -0.1], "O266": [-0.57, -1.52, 2.43], "O99": [1.21, -1.23, -2.37], "O136": [0.71, -2.86, -0.18], "O150": [-2.1, -2.09, 0.04], "O137": [2.87, -0.76, -0.22], "O144": [2.18, 2.08, 0.04], "Al152": [-0.21, 0.23, 3.31], "Al171": [-2.84, 0.75, 1.7], "O112": [-2.26, 2.36, -2.24]}}, "change of HSE06's formation energy in a cell of twice the area, eV": 0.01, "higher_forms_without_the_electronic_search": {"r²SCAN": [{"eV_higher": 0.34, "net_spin_moment_mu_B": 1, "new_bonds_angstrom": {"Ga57–O221": 2.14}, "broken_bonds_angstrom": {"Al193–O221": 2.56}}]}}, {"charge": "0", "formation_energy_eV": {"HSE06": 4.19, "HISS": 4.67, "r²SCAN": 4.37}, "in_HSE06": {"net_spin_moment_mu_B": 0, "atoms": [{"atom": "Ga56", "bonds_angstrom": {"O137": 1.866, "O144": 1.885, "O233": 1.894, "Ga57": 2.545}, "bond_angles_degrees": [95.0, 97.0, 97.6, 100.0, 112.5, 152.9], "iao_charge": 0.78, "iao_charge_in_the_clean_stack": 1.14}, {"atom": "Ga57", "bonds_angstrom": {"O136": 1.859, "O150": 1.892, "O266": 1.901, "Ga56": 2.545}, "bond_angles_degrees": [96.7, 97.5, 98.8, 99.8, 114.4, 149.4], "iao_charge": 0.8, "iao_charge_in_the_clean_stack": 1.15}, {"atom": "Ga47", "bonds_angstrom": {"O103": 1.91, "O105": 1.919, "O112": 1.926, "O129": 2.029, "O121": 2.069}, "iao_charge": 1.06, "iao_charge_in_the_clean_stack": 1.12}], "distances_across_the_defect_angstrom": {"Ga56–Ga57": 2.54, "Ga56–Ga47": 3.17, "Ga57–Ga47": 3.23}, "new_bonds_angstrom": {"Ga56–Ga57": 2.54}, "largest_move_of_a_host_atom_angstrom": {"within 5 Å": 0.27, "beyond": 0.04}, "localised_orbitals": [{"eV": 1.22, "spin": "both", "filling": 1.0, "share_on_the_near_atoms": 0.9, "largest_shares": {"Ga56": 0.23, "Ga57": 0.22, "O136": 0.07, "O137": 0.06}}, {"eV": 6.05, "spin": "both", "filling": 0.0, "share_on_the_near_atoms": 0.54, "largest_shares": {"Ga47": 0.17, "Ga57": 0.07, "Ga56": 0.07, "O103": 0.04}}], "included_correction_for_periodic_images_eV": 0.0, "near_atoms_angstrom": {"Ga56": [1.47, 0.33, 0.47], "Ga57": [-0.34, -1.46, 0.53], "Ga47": [-1.09, 1.14, -1.22], "O105": [-1.58, -0.46, -2.15], "O103": [0.52, 1.6, -2.13], "O255": [-1.18, 1.27, 2.13], "O129": [-2.74, 0.74, -0.11], "O233": [1.57, 0.53, 2.35], "O121": [-0.61, 2.81, -0.09], "O150": [-2.07, -2.05, 0.02], "O266": [-0.56, -1.53, 2.42], "O136": [0.69, -2.84, -0.17], "O144": [2.13, 2.03, 0.02], "O137": [2.84, -0.74, -0.2], "O99": [1.21, -1.24, -2.39], "Al152": [-0.18, 0.21, 3.29], "Al171": [-2.83, 0.75, 1.7], "O112": [-2.24, 2.34, -2.2]}}, "change of HSE06's formation energy in a cell of twice the area, eV": 0.0}], "to_add_to_HSE06's_formation_energies_eV": {"with O from β-Ga₂O₃ that is in equilibrium with the element Ga": -3.27}, "charges_tried_and_not_held": {"HSE06": {"−1": "an electron lay in the stack's own empty states, wholly or in part"}, "r²SCAN": {"−1": "an electron lay in the stack's own empty states, wholly or in part"}}, "agreement_of_the_functionals": {"formation_energies_of_one_sign": "2 of 3"}, "run_times": ["r²SCAN relaxation in our DFT code, 16 runs (269 to 270 atoms): 60 to 595 s each on 16 vCPUs (AMD EPYC, Intel Xeon, Intel Xeon 6975P-C, Intel Xeon Platinum 8259CL).", "search of the defect's forms with the learned potential PET-MAD, 2 runs (269 atoms): 170 to 272 s each on 16 vCPUs (AMD EPYC, Intel Xeon).", "r²SCAN single point with a search for lower states in our DFT code, 4 runs (269 to 270 atoms): 108 to 501 s each on 16 vCPUs (AMD EPYC).", "r²SCAN rough single points on the proposed forms in our DFT code, 6 runs (269 atoms): 44 to 136 s each on 16 vCPUs (AMD EPYC, Intel Xeon 6975P-C).", "relaxations with a learned potential, and not DFT, 6 runs (269 atoms): 8 to 21 s each on one shared H100.", "HSE06 relaxation in our DFT code, 5 runs (269 to 270 atoms): 278 to 1,339 s each on 16 vCPUs (AMD EPYC, AMD EPYC 9755, Intel Xeon, Intel Xeon 6975P-C).", "HSE06 single point with a search for lower states in our DFT code, 6 runs (269 to 270 atoms): 558 to 4,506 s each on 32 vCPUs (AMD EPYC, AMD EPYC 9755).", "HISS single point with a search for lower states in our DFT code, 4 runs (269 to 270 atoms): 734 to 2,176 s each on 32 vCPUs (AMD EPYC, Intel Xeon).", "TASK single point with a search for lower states in our DFT code, 4 runs (269 to 270 atoms): 107 to 313 s each on 16 vCPUs (AMD EPYC, Intel Xeon).", "HSE06 single point with a search for lower states in our DFT code (269 atoms): 312 s on one H100.", "HSE06 relaxation in our DFT code, 4 runs (539 to 540 atoms): 25 to 61 s each on one H100."]}